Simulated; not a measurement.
{"formula": "Rb2PH", "space_group": "Pnma", "property": "refractive index and optical absorption", "method": {"name": "r²SCAN+rVV10 by independent particles, moved to HSE06's gap, without excitons, local fields, phonons or spin–orbit coupling", "program": "dft", "known_error": "In our tests on 54 crystals with direct gaps over 1.2 eV, it missed the refractive index measured below the gap by 3% on average, while Abbe numbers were about a quarter too high, and absorption near the edge was often only half the measured."}, "notes": ["The onsets share the error of HSE06's gap. In our tests on 150 semiconductors to which it gave 1 to 4 eV, HSE06 missed the measured gap by 0.3 eV on average, and was up to about 1 eV too narrow in ionic ones.", "The remaining notes are on the crystal's structure and ground state.", "The gap in r²SCAN+rVV10 is typically 20 to 30% too narrow, by our tests."], "caution": "Some of these results are doubtful; see the notes after them.", "values": {"refractive_index_at_long_wavelengths": 1.92, "electronic_permittivity": 3.69, "refractive_index_at_589_nm": 2.19, "refractive_index_at_589_nm_by_polarisation": {"along a": 2.18, "along b": 2.3, "along c": 2.1}, "birefringence_at_long_wavelengths": 0.077, "birefringence_at_589_nm": 0.203, "abbe_number": null, "onset_of_direct_absorption_at_1_per_μm_eV": 2.19, "onset_above_band_gap_eV": 0.29, "onset_of_direct_absorption_at_10_per_μm_eV": 2.79, "direct_absorption_at_589_nm_per_μm": 0.2, "efficiency_of_an_ideal_solar_cell_0.5_μm_thick_by_direct_absorption_percent": 16.4}, "structure": {"cell": {"a": 11.372, "b": 8.286, "c": 5.634}, "sites": [["Rb", "8d", 0.1239, -0.0013, 0.2343], ["P", "4c", 0.1255, 0.25, 0.7343], ["H", "4c", 0.2139, 0.25, 0.9178]], "relaxed_in": "r²SCAN+rVV10", "starting_structure": "a guess, made by putting other elements into another crystal's structure, and relaxing or resizing it with learned potentials"}, "ground_state": {"method": "r²SCAN+rVV10", "program": "dft", "energy_above_hull_meV_per_atom": 0, "magnetic_order": "none"}, "notes_on_the_results": {"notes": ["Every transition is moved up by 0.54 eV, which makes the least direct gap 1.92 eV, as in HSE06. The band gap in HSE06 is 1.90 eV, and without phonons nothing is absorbed between the two.", "The transition across r²SCAN+rVV10's least direct gap, at Γ, is forbidden or nearly so: its Kane energy 2|p|²/m is under 0.01 eV. The first transition at that point whose mean Kane energy is 1 eV or more lies 0.30 eV higher.", "Some polarisation reaches 1 per μm at 2.12 eV, and at 2.31 eV all of them do, a spread of 0.19 eV. By axis, it is first reached at 2.12 eV along a, 2.22 eV along b and 2.31 eV along c.", "Up to 9 eV, the mean ε₂, smoothed by 0.1 eV, has peaks of 3.6 at 3.3 eV, 5.6 at 4.9 eV, 2.8 at 6.5 eV and 3.9 at 8.0 eV.", "Light of 589 nm lies above the direct gap, so the index there is the real part of a complex one, which we haven't tested and which can change fast with the wavelength. The mean index rises by 0.1961 from 656 to 486 nm, for an Abbe number of 6.1, which doesn't count, since the crystal absorbs at or near those wavelengths.", "Sunlight (AM1.5G) offers 17.0 mA/cm² above the band gap of 1.90 eV, of which a film 500 nm thick on a mirror, with no reflection at its front, absorbs 11.2. With only the radiative loss of a perfect absorber with that gap, a film's efficiency would be 16.4%."]}, "run_times": {"this_property": ["HSE06 single point (16 atoms, 32 k-points): 16 s on 32 vCPUs (Intel Xeon).", "r²SCAN+rVV10 single point with independent-particle optics (16 atoms, 36 k-points, 18-point k-mesh for the optics, 140 bands, k·p interpolation between the k-points): 90 s on 4 vCPUs (Intel Xeon).", "r²SCAN+rVV10 single point with independent-particle optics (16 atoms, 36 k-points, 1 k-point for the optics, 27 empty bands): 41 s on 4 vCPUs (Intel Xeon).", "Together these used 17 vCPU-minutes."]}}